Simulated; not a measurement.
{"material": "amorphous SiO₂/largely crystalline HfO₂ with an oxide layer of 50% Gd and 50% Y", "family": "dipole layers between amorphous silica and largely crystalline hafnia", "design": {"dopant": "Y", "codopant": "Gd", "share": 50}, "added_cations_1e14_per_cm2": {"Gd": 3.63, "Y": 3.63}, "method": "Learned potentials made this structure. NEP89 quenched the two films, and PET-MAD relaxed them, and then, with every mass set to 25 u, melted the middle of the stack at 5000 K, held it at 3200 K for 4.5 ps, cooled it to 1400 K in 9 ps and then to 100 K, and relaxed it. r²SCAN in VASP at 420 eV (PAW, Γ point, dipole correction) then relaxed it for up to 12 steps, towards 0.12 eV/Å. Atoms tagged 0 stayed where the potentials put them, and those tagged 2 moved as one body. A threshold shift is the vacuum step of a blank, which is the same stack with a layer of HfO₂, less this stack's. The learned potential is poor for open 4f shells, so it melted Y in place of Gd, and only the DFT relaxation tells the two apart. There Gd is trivalent, with its 4f electrons held in the core, so their levels are left out of the gap. Our DFT code has no PAW file of Eu, Gd or Yb with 4f in the core, so VASP calculated these cells. The undoped ones are our DFT code's.", "check_against_measurements": "This method missed its check: for six elements, differences between mean shifts were 0.32 V off, where 0.25 was allowed and predicting no change gives 0.44. That supports a large change's direction, and not its size. The other quantities are unchecked. Measured with Gd alone, in other stacks: about −0.35 V from a cap of unknown dose, though +0.11 V without the gate's silicon overlayer (Caraveo-Frescas et al., Applied Physics Letters, 2012). Measured with Y alone, in other stacks: −0.14 V for 0.1 nm of its oxide, and −0.22 V for 0.7 nm (Zheng et al., IEEE Transactions on Electron Devices, 2022).", "limits": "There is no silicon channel, gate metal or fixed charge, and the layer was put at the interface by hand. The potentials have no explicit long-range electrostatics. PET-MAD's energies favour large dipoles more than r²SCAN's do, so it probably exaggerates differences between layers. The slab's free faces can set its gap. The melt's height is fixed by an assumed volume for each oxide, which the added thickness mostly repeats.", "note": "This is one small glass. Its step scatters from glass to glass by 0.6 to 1.2 V, depending on the layer, so only the mean of many is a prediction. A state's shares are of its weight inside VASP's PAW spheres, and another division would give other shares.", "zero_of_the_shifts": "The blank only adds HfO₂ to HfO₂, which should shift nothing, yet its vacuum step lies 0.26 ± 0.05 V from that of the stack with no layer, for an unknown cause. So the zero of these shifts is unsure by about that much, and those from the blank were mostly more negative than the measured ones.", "threshold_shift_of_all_cells_V": {"mean": -0.5, "standard_error": 0.072, "cells": 128, "mean_from_the_stack_with_no_layer": -0.236}, "r2SCAN": {"vacuum_step_hafnia_less_silica_eV": -1.673, "slab_gap_eV": 3.965, "highest_filled_state_shares": {"O": 0.9, "Si": 0.0, "Hf": 0.05, "Gd": 0.04, "Y": 0.02}, "lowest_empty_state_shares": {"O": 0.14, "Si": 0.0, "Hf": 0.86, "Gd": 0.0, "Y": 0.0}, "threshold_shift_V": -0.188, "largest_force_left_eV_per_angstrom": 0.307, "dopants": {"Gd": {"effective_coordination_number": 5.0, "oxygen_bond_angstrom": 2.243, "share_of_its_oxygens_on_Si": 0.43, "share_of_its_oxygens_on_Hf": 0.52}, "Y": {"effective_coordination_number": 5.5, "oxygen_bond_angstrom": 2.254, "share_of_its_oxygens_on_Si": 0.65, "share_of_its_oxygens_on_Hf": 0.4}}, "Si_O_Si_bridges": 41, "oxygens_on_one_Si": 14, "O_O_bonds": 0}, "structure_from_the_learned_potentials": {"cell_angstrom": [10.5, 10.5, 29.0], "elements": "O O O O Si O Si O O O O O Si O O Si Si Si O Si Si O O O Si O Si O O Si O O O Si O O O O O Si Si O O Si O O O O O Si Si O O O O O O Si Si O Si O O O Si Si O O Si O O Si O Hf Hf O O O O O O O O O O O O Hf O O Hf Hf O O O Hf Hf O O Hf O Hf Hf O Hf Hf Hf Hf O O Hf O Hf O O O O O O O O O O Hf O O O O Hf Hf Hf Hf O O O O Hf O Hf O O Hf O O O O Gd O O Y O O O Gd O Y O Y O O Y Gd O Gd", "tags": "01001111001000010100011011110001001000001110110010001011111100011010110121211222221112211222122211121112112111222212111121112122211212222221211111111111111111111111", "positions_angstrom": [[7.958, 3.794, 7.633], [6.204, 8.747, 10.099], [5.118, 6.359, 5.333], [9.864, 5.05, 6.082], [2.87, 9.819, 9.525], [0.83, 2.866, 9.762], [3.254, 5.054, 10.555], [9.453, 9.96, 12.907], [9.252, 0.925, 7.785], [0.346, 1.408, 5.652], [4.834, 5.458, 10.686], [6.62, 9.999, 7.647], [1.799, 3.466, 8.596], [5.679, 4.941, 7.422], [5.818, 0.955, 5.474], [1.696, 0.373, 15.355], [1.825, 1.175, 6.329], [6.053, 8.67, 11.756], [1.164, 7.209, 6.54], [4.845, 2.131, 6.025], [5.746, 4.946, 5.79], [6.48, 3.697, 9.716], [5.431, 3.345, 12.151], [1.703, 10.051, 6.335], [1.007, 1.335, 10.285], [6.205, 10.129, 12.536], [8.157, 6.46, 12.069], [9.186, 6.373, 13.352], [5.318, 7.782, 7.663], [0.31, 5.913, 7.114], [3.46, 8.271, 5.988], [2.664, 4.342, 11.851], [8.858, 8.914, 8.814], [5.643, 9.071, 8.596], [2.647, 8.963, 10.87], [2.117, 8.838, 8.414], [7.311, 4.863, 5.325], [4.976, 3.59, 5.273], [1.847, 2.175, 7.617], [2.095, 8.552, 6.815], [9.511, 7.51, 9.44], [7.552, 7.5, 19.768], [8.622, 0.522, 10.495], [9.296, 1.217, 6.155], [6.047, 3.475, 16.038], [3.165, 3.998, 9.284], [4.357, 10.012, 8.914], [9.771, 6.56, 8.14], [8.66, 6.625, 10.514], [6.4, 3.652, 8.106], [5.002, 7.804, 6.063], [8.697, 2.614, 5.579], [2.324, 1.56, 14.49], [8.28, 0.032, 5.606], [0.375, 0.114, 9.423], [8.428, 1.943, 12.781], [2.41, 6.399, 10.261], [9.284, 10.474, 9.109], [9.26, 0.801, 12.03], [1.553, 7.501, 12.653], [6.719, 10.214, 6.01], [3.318, 1.574, 5.751], [5.481, 2.404, 7.535], [0.351, 1.319, 11.756], [5.901, 0.12, 14.08], [8.514, 4.124, 6.137], [2.572, 0.862, 10.108], [6.064, 8.851, 5.385], [5.996, 4.412, 11.088], [7.223, 5.081, 12.013], [1.253, 4.799, 7.847], [1.728, 7.63, 11.05], [6.29, 2.327, 21.903], [8.751, 9.253, 19.601], [7.755, 2.324, 23.296], [8.695, 3.562, 15.204], [2.332, 4.055, 19.984], [1.037, 5.827, 21.906], [1.038, 9.331, 21.903], [1.04, 2.33, 21.913], [9.013, 9.34, 21.705], [3.801, 7.581, 23.662], [7.674, 0.562, 20.031], [7.734, 1.941, 17.861], [2.534, 0.47, 16.784], [6.608, 4.072, 23.725], [3.764, 9.341, 21.707], [0.914, 0.353, 18.167], [7.42, 9.412, 18.017], [3.8, 4.079, 23.673], [5.177, 7.575, 22.196], [7.76, 5.824, 23.295], [10.461, 7.469, 16.012], [1.363, 7.58, 23.715], [9.016, 2.328, 21.714], [5.171, 0.577, 22.195], [3.071, 5.137, 16.273], [1.085, 4.646, 16.277], [2.097, 6.078, 18.314], [10.422, 0.58, 22.198], [1.967, 8.903, 18.573], [0.559, 7.536, 17.943], [3.583, 9.508, 19.576], [6.613, 7.575, 23.721], [0.982, 4.133, 18.382], [6.323, 0.524, 18.572], [7.76, 9.328, 23.292], [3.628, 2.45, 19.555], [10.214, 0.524, 20.0], [10.14, 4.064, 20.049], [2.51, 5.827, 23.292], [6.287, 9.326, 21.907], [2.508, 2.328, 23.3], [9.047, 4.079, 23.669], [4.912, 0.631, 20.127], [1.356, 0.577, 23.724], [2.434, 0.807, 19.487], [7.373, 5.783, 17.729], [10.473, 2.308, 18.108], [5.106, 1.584, 14.008], [9.047, 0.576, 23.67], [10.138, 7.516, 19.901], [4.961, 4.098, 19.983], [3.634, 5.644, 19.606], [6.604, 0.577, 23.721], [10.041, 9.349, 18.029], [3.798, 0.58, 23.669], [1.359, 4.081, 23.727], [10.425, 7.58, 22.193], [8.928, 2.269, 19.583], [8.637, 5.754, 19.539], [10.424, 4.076, 22.201], [4.522, 7.542, 19.888], [9.014, 5.83, 21.709], [9.052, 7.581, 23.662], [3.767, 5.825, 21.709], [2.509, 9.332, 23.29], [3.765, 2.332, 21.715], [5.172, 4.073, 22.2], [2.829, 3.274, 17.696], [6.288, 5.823, 21.91], [6.271, 4.043, 17.878], [7.658, 3.939, 19.518], [4.693, 5.502, 17.798], [0.303, 7.902, 10.328], [4.88, 9.557, 18.111], [9.661, 5.411, 15.626], [4.726, 7.964, 12.256], [3.312, 6.842, 15.511], [8.822, 1.584, 15.955], [9.99, 5.657, 18.007], [4.932, 9.618, 14.869], [7.186, 0.637, 14.959], [3.402, 2.774, 12.978], [5.094, 2.15, 18.106], [4.108, 2.038, 16.032], [0.21, 0.53, 16.036], [10.406, 8.36, 13.857], [7.305, 7.797, 12.332], [1.723, 9.474, 14.575], [6.932, 3.042, 13.813], [6.092, 7.62, 18.113], [3.625, 3.886, 14.878], [3.476, 8.239, 13.93]]}, "structure_after_r2SCAN": {"cell_angstrom": [10.5, 10.5, 29.0], "elements": "O O O O Si O Si O O O O O Si O O Si Si Si O Si Si O O O Si O Si O O Si O O O Si O O O O O Si Si O O Si O O O O O Si Si O O O O O O Si Si O Si O O O Si Si O O Si O O Si O Hf Hf O O O O O O O O O O O O Hf O O Hf Hf O O O Hf Hf O O Hf O Hf Hf O Hf Hf Hf Hf O O Hf O Hf O O O O O O O O O O Hf O O O O Hf Hf Hf Hf O O O O Hf O Hf O O Hf O O O O Gd O O Y O O O Gd O Y O Y O O Y Gd O Gd", "tags": "01001111001000010100011011110001001000001110110010001011111100011010110121211222221112211222122211121112112111222212111121112122211212222221211111111111111111111111", "positions_angstrom": [[7.958, 3.794, 7.633], [6.253, 8.639, 10.033], [5.118, 6.359, 5.333], [9.864, 5.05, 6.082], [2.871, 9.787, 9.549], [0.846, 2.854, 9.778], [3.277, 5.066, 10.443], [9.431, 9.753, 12.695], [9.252, 0.925, 7.785], [0.346, 1.408, 5.652], [4.865, 5.444, 10.518], [6.62, 9.999, 7.647], [1.799, 3.466, 8.596], [5.679, 4.941, 7.422], [5.818, 0.955, 5.474], [1.524, 0.032, 14.918], [1.825, 1.175, 6.329], [6.074, 8.438, 11.657], [1.164, 7.209, 6.54], [4.845, 2.131, 6.025], [5.746, 4.946, 5.79], [6.533, 3.607, 9.688], [5.286, 3.246, 11.934], [1.703, 10.051, 6.335], [0.94, 1.309, 10.277], [6.236, 9.879, 12.409], [8.129, 6.26, 11.904], [9.26, 6.082, 13.048], [5.318, 7.782, 7.663], [0.31, 5.913, 7.114], [3.46, 8.271, 5.988], [2.67, 4.409, 11.754], [8.858, 8.914, 8.814], [5.643, 9.071, 8.596], [2.605, 8.892, 10.865], [2.117, 8.838, 8.414], [7.311, 4.863, 5.325], [4.976, 3.59, 5.273], [1.847, 2.175, 7.617], [2.095, 8.552, 6.815], [9.457, 7.49, 9.407], [7.426, 6.948, 19.247], [8.546, 0.546, 10.449], [9.296, 1.217, 6.155], [5.771, 3.108, 15.674], [3.201, 3.935, 9.233], [4.357, 10.012, 8.914], [9.771, 6.56, 8.14], [8.544, 6.537, 10.357], [6.4, 3.652, 8.106], [5.002, 7.804, 6.063], [8.697, 2.614, 5.579], [2.117, 1.255, 14.079], [8.28, 0.032, 5.606], [0.336, 0.082, 9.426], [8.335, 1.63, 12.969], [2.44, 6.387, 10.018], [9.243, 10.472, 9.09], [9.183, 0.668, 11.992], [1.551, 7.157, 12.474], [6.719, 10.214, 6.01], [3.318, 1.574, 5.751], [5.481, 2.404, 7.535], [0.221, 1.33, 11.724], [5.714, -0.102, 13.852], [8.514, 4.124, 6.137], [2.523, 0.821, 10.194], [6.064, 8.851, 5.385], [5.933, 4.339, 10.977], [7.161, 4.921, 11.932], [1.253, 4.799, 7.847], [1.715, 7.514, 10.917], [6.147, 1.746, 21.36], [8.562, 8.681, 19.069], [7.612, 1.744, 22.753], [8.443, 3.312, 15.013], [2.195, 3.469, 19.479], [0.894, 5.247, 21.364], [0.894, 8.751, 21.36], [0.897, 1.75, 21.37], [8.87, 8.76, 21.163], [3.658, 7.0, 23.119], [7.544, -0.004, 19.421], [7.581, 1.533, 17.379], [2.323, 0.1, 16.357], [6.464, 3.492, 23.182], [3.621, 8.761, 21.164], [0.745, -0.198, 17.713], [7.28, 8.819, 17.465], [3.656, 3.498, 23.13], [5.034, 6.995, 21.654], [7.616, 5.243, 22.752], [10.529, 7.04, 15.591], [1.219, 6.999, 23.172], [8.872, 1.747, 21.171], [5.028, -0.003, 21.652], [3.105, 4.66, 15.893], [1.111, 4.168, 15.805], [1.987, 5.559, 17.873], [10.278, -0.0, 21.655], [1.846, 8.393, 18.058], [0.468, 7.01, 17.533], [3.477, 8.966, 19.044], [6.469, 6.994, 23.178], [0.875, 3.597, 17.868], [6.214, -0.042, 17.94], [7.617, 8.748, 22.749], [3.493, 1.866, 19.042], [10.078, -0.001, 19.49], [10.026, 3.515, 19.513], [2.366, 5.247, 22.749], [6.144, 8.746, 21.364], [2.365, 1.748, 22.758], [8.904, 3.498, 23.126], [4.814, 0.044, 19.58], [1.212, -0.003, 23.182], [2.301, 0.245, 18.994], [7.238, 5.171, 17.346], [10.359, 1.783, 17.584], [5.012, 1.358, 13.558], [8.903, -0.004, 23.128], [10.005, 6.948, 19.423], [4.835, 3.488, 19.489], [3.491, 5.062, 19.127], [6.461, -0.003, 23.178], [9.897, 8.789, 17.564], [3.654, -0.0, 23.126], [1.216, 3.501, 23.184], [10.281, 7.0, 21.65], [8.802, 1.735, 19.059], [8.522, 5.203, 19.019], [10.28, 3.496, 21.658], [4.37, 6.983, 19.375], [8.871, 5.249, 21.166], [8.908, 7.001, 23.12], [3.624, 5.244, 21.166], [2.365, 8.751, 22.748], [3.621, 1.752, 21.172], [5.028, 3.493, 21.658], [2.77, 2.816, 17.218], [6.145, 5.242, 21.367], [6.171, 3.448, 17.554], [7.547, 3.391, 19.153], [4.604, 4.927, 17.43], [0.238, 7.83, 10.326], [4.728, 9.013, 17.564], [9.758, 4.979, 15.066], [4.736, 7.714, 12.075], [3.645, 6.412, 15.349], [8.706, 1.23, 15.385], [9.897, 5.134, 17.486], [4.559, 9.545, 14.562], [6.818, 0.272, 14.99], [3.227, 2.499, 12.515], [4.952, 1.575, 17.609], [3.942, 1.563, 15.579], [0.004, 0.008, 15.541], [10.35, 8.086, 13.592], [7.311, 7.583, 12.306], [1.681, 9.136, 14.156], [6.65, 2.958, 13.669], [5.899, 7.017, 17.555], [3.528, 3.49, 14.428], [3.429, 7.816, 13.754]]}, "run_times": ["melt and quench of 2 cells with the learned potential PET-MAD, 64 runs (164 atoms): 1,919 to 4,267 s each on 4 vCPUs (AMD EPYC, Intel Xeon).", "r²SCAN relaxation in VASP, 128 runs (164 atoms): 941 to 3,904 s each on 16 vCPUs (AMD EPYC, Intel Xeon).", "HSE06 single point in VASP, 4 runs (164 atoms): 1,253 to 2,311 s each on 16 vCPUs (AMD EPYC, Intel Xeon)."]}